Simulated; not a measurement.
{"formula": "Sr2RhPd4Sn3", "space_group": "P-4m2", "property": "plasma frequency and Fermi velocity", "method": {"name": "r²SCAN", "program": "The DFT code and BoltzTraP2 26.3.1", "known_error": "In our tests on 28 metals, its plasma frequencies missed the measured ones by 13% in the median and were mostly too high, most of all in the magnets Fe and FeSn, at 1.7 and 2.6 times the measured."}, "notes": ["BoltzTraP2 interpolated the bands from 594 irreducible k-points. The sums over the Fermi surface are at 300 K, without spin–orbit coupling. The plasma frequency is Drude's, unscreened. All electrons are taken to have one mean free path λ, which isn't calculated. Correlations that make electrons heavier are left out."], "structure": {"cell": {"a": 4.386, "c": 11.428}, "sites": [["Sr", "2g", 0, 0.5, 0.2376], ["Rh", "1a", 0, 0, 0], ["Pd", "1c", 0.5, 0.5, 0.5], ["Pd", "1d", 0, 0, 0.5], ["Pd", "2g", 0, 0.5, 0.861], ["Sn", "1b", 0.5, 0.5, 0], ["Sn", "2g", 0, 0.5, 0.6302]], "relaxed_in": "r²SCAN", "starting_structure": "a calculated one from the Alexandria database"}, "values": {"plasma_frequency_eV": 4.17, "rms_fermi_velocity_1e5_m_per_s": 4.51, "resistivity_times_mean_free_path_1e-16_ohm_m2": 13.6, "lowest_plasma_frequency_eV": 2.84, "highest_plasma_frequency_eV": 4.69, "resistivity_times_mean_free_path_along_best_axis_1e-16_ohm_m2": 11.2, "resistivity_times_mean_free_path_along_worst_axis_1e-16_ohm_m2": 23.5}, "ground_state": {"method": "r²SCAN", "program": "dft", "energy_above_hull_meV_per_atom": 108, "magnetic_order": "none"}, "notes_on_the_results": {"notes": ["The plasma frequency is 4.69 eV in the ab plane and 2.84 along c, with a root mean square of 4.17. On their own k-mesh, these sums have 0.72 states per eV and atom at the Fermi level.", "The resistivity times λ is 11.2 × 10⁻¹⁶ Ω m² in the ab plane and 23.5 along c, with a harmonic mean of 13.6."]}, "run_times": {"this_property": ["r²SCAN single point with band energies (10 atoms, 196 k-points, bands at 45 k-points): 48 s on 4 vCPUs (Intel Xeon).", "r²SCAN single point with band energies, 6 runs (10 atoms, 196 k-points): from 24 s (bands at 105 k-points) to 53 s (bands at 320 k-points) on 16 vCPUs, summing to 3.5 min.", "BoltzTraP2, band interpolation and Boltzmann transport, 4 runs (10 atoms, 9 bands): from 4 s (45 irreducible k-points) to 6 s (594 irreducible k-points) on 4 vCPUs (Intel Xeon), summing to 19 s.", "Together these used 60 vCPU-minutes."]}}